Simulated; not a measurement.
{"formula": "Zr2GaC", "space_group": "P6_3/mmc", "property": "relaxed structure and formation energy", "method": {"name": "r²SCAN", "program": "dft", "known_error": "On alloys and other crystals with few anions or none in our tests, it missed measured formation enthalpies by 0.05 eV per atom and volumes by 1.5% on average. Its competing phases and elements may have used any of our builds. Put on one zero, their energies agreed within 0.13 meV per atom in nine of ten, but about one magnetic run in fifty ended in another state."}, "notes": ["A learned potential took the relaxation's first steps, and DFT finished it. No distortion of lower symmetry was looked for, except any that an order of spins or orbitals brings, so the crystal may be unstable against one.", "The hull is built from a list of measured and predicted phases of these elements, in the same method. Most of those were relaxed by a learned potential and then loosely by DFT, which in a few left the potential's cell as it was.", "In our tests the cohesive energies of 22 transition metals missed by 0.4 eV per atom on average, and a compound carries its elements' errors in proportion.", "The states at the Fermi level are averaged over about 0.1 eV.", "The formation energy is relative to ω-Zr (lower in r²SCAN than its usual form), α-Ga and graphite.", "Our list of phases has no other structure of this formula, so none was compared."], "structure": {"cell": {"a": 3.332, "c": 14.15}, "sites": [["Zr", "4f", "1/3", "2/3", 0.5894], ["Ga", "2c", "1/3", "2/3", 0.25], ["C", "2a", 0, 0, 0]], "relaxed_in": "r²SCAN", "before_relaxation": {"source": "a calculated one, made by putting other elements into a structure from the Materials Project or the Crystallography Open Database and relaxing it with the learned potential PET-OMat", "space_group": "P6_3/mmc", "cell": {"a": 3.327, "c": 14.269}, "sites": [["Zr", "4f", "1/3", "2/3", 0.5888], ["Ga", "2c", "1/3", "2/3", 0.25], ["C", "2a", 0, 0, 0]]}}, "values": {"formation_energy_eV_per_atom": -0.831, "energy_above_hull_meV_per_atom": 38, "cohesive_energy_eV_per_atom": 6.29, "band_gap_eV": 0.0, "states_at_fermi_level_per_eV_per_atom": 0.3, "unenhanced_sommerfeld_coefficient_mJ_per_K2_per_mol_of_atoms": 0.7, "density_g_per_cm3": 6.45, "volume_Å3_per_atom": 17.01, "magnetic_order": "none", "dimensions_of_bonding": 3, "is_polar": false, "nearest_neighbours_Å": {"Zr–C": 2.3, "Zr–Ga": 2.98}, "neighbours": {"Zr": "3 C at 2.30 Å, 3 Ga at 2.98 Å and 9 Zr (3 at 3.18 and 6 at 3.33 Å)", "Ga": "6 Zr at 2.98 Å and 6 Ga at 3.33 Å [anticuboctahedron]", "C": "6 Zr at 2.30 Å [CZr₆ octahedron]"}, "lowest_mixture_of_other_formulas": [{"formula": "Zr4GaC3", "space_group": "P6_3/mmc", "share_of_atoms": 0.667, "formation_energy_eV_per_atom": -0.941, "structure_is_from": "OQMD"}, {"formula": "ZrGa", "space_group": "I4_1/amd", "share_of_atoms": 0.333, "formation_energy_eV_per_atom": -0.724, "structure_is_from": "the Materials Project"}], "energy_above_that_mixture_meV_per_atom": 38}, "notes_on_the_results": {"notes": ["Through its 3 C, Zr shares edges with 3 Zr, and corners with 9 Zr (Zr–C–Zr 93 to 180°). That count leaves out Ga.", "The relaxed crystal is itself among the listed phases, one built by analogy.", "No lower state came from starting with parallel spins."]}, "run_times": {"relaxation_and_ground_state": ["The learned potential PET-MAD, first guess at the structure, which DFT may not use (8 atoms): 14 s on 4 vCPUs (AMD EPYC).", "r²SCAN single point, 5 runs (8 atoms): from 8 s (363 k-points, spin-polarised, light settings) to 16 s (900 k-points) on 4 vCPUs (AMD EPYC), summing to 56 s.", "r²SCAN relaxation (8 atoms, 363 k-points, 4 steps): 11 s on 4 vCPUs (AMD EPYC).", "r²SCAN single point with band energies (8 atoms, 432 k-points, bands at 150 k-points): 17 s on 4 vCPUs (AMD EPYC).", "Together these used 6.5 vCPU-minutes."]}}